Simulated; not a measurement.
{"formula": "Pb2HgI4", "space_group": "R-3m", "property": "relaxed structure and formation energy", "method": {"name": "r²SCAN+rVV10", "program": "dft", "known_error": "On layered crystals in our tests, it missed measured formation enthalpies by 0.08 eV per atom and volumes by 1.9% on average. Its competing phases and elements may have used any of our builds. Put on one zero, their energies agreed within 0.13 meV per atom in nine of ten, but about one magnetic run in fifty ended in another state."}, "notes": ["A learned potential took the relaxation's first steps, and DFT finished it. No distortion of lower symmetry was looked for, except any that an order of spins or orbitals brings, so the crystal may be unstable against one.", "The values with spin–orbit coupling rest on a further run, with no atom moved. All the others leave it out. In our tests on four compounds of Pb, formation energies lay 0.12 eV per atom below measured enthalpies on average without the coupling, and 0.03 below with it.", "The hull is built from a list of measured and predicted phases of these elements, in the same method. Most of those were relaxed by a learned potential and then loosely by DFT, which in a few left the potential's cell as it was.", "Without spin–orbit coupling, which lowers free atoms of Tl, Pb, Bi and Po, the cohesive energy is too high.", "A label such as I1 counts that element's sites, in the structure's order.", "The formation energy is relative to fcc Pb, solid Hg and solid I₂.", "Our list of phases has no other structure of this formula, so none was compared.", "Without spin–orbit coupling, the gap in r²SCAN+rVV10 of a halide of Tl or Pb is typically about 10% too narrow.", "With spin–orbit coupling a gap in r²SCAN+rVV10 is usually too narrow, so it needn't be nearer the real one than the gap without."], "values": {"formation_energy_eV_per_atom": -0.57, "energy_above_hull_meV_per_atom": 57, "cohesive_energy_eV_per_atom": 2.39, "band_gap_eV": 2.2, "gap_is_direct": true, "least_direct_gap_eV": 2.2, "density_g_per_cm3": 6.33, "volume_Å3_per_atom": 42.07, "magnetic_order": "none", "formation_energy_with_spin_orbit_eV_per_atom": -0.484, "band_gap_with_spin_orbit_eV": 1.44, "least_direct_gap_with_spin_orbit_eV": 1.44, "dimensions_of_bonding": 2, "is_polar": false, "nearest_neighbours_Å": {"Pb–I": 3.23, "Hg–I": 3.86}, "neighbours": {"Pb": "6 I at 3.23 Å [PbI₆ octahedron]", "Hg": "6 I at 3.86 Å", "I1": "3 Pb at 3.23 Å", "I2": "3 Pb at 3.23 Å and 3 Hg at 3.86 Å"}, "lowest_mixture_of_other_formulas": [{"formula": "PbI2", "space_group": "P6_3mc", "share_of_atoms": 0.857, "formation_energy_eV_per_atom": -0.732, "structure_is_from": "the Materials Project"}, {"formula": "Hg", "share_of_atoms": 0.143}], "energy_above_that_mixture_meV_per_atom": 57}, "structure": {"cell": {"a": 4.531, "c": 49.687}, "sites": [["Pb", "6c", 0, 0, 0.4286], ["Hg", "3a", 0, 0, 0], ["I", "6c", 0, 0, 0.1335], ["I", "6c", 0, 0, 0.2763]], "relaxed_in": "r²SCAN+rVV10", "before_relaxation": {"source": "a calculated one from the Alexandria database", "space_group": "R-3m", "cell": {"a": 4.647, "c": 53.317}, "sites": [["Pb", "6c", 0, 0, 0.4291], ["Hg", "3a", 0, 0, 0], ["I", "6c", 0, 0, 0.1309], ["I", "6c", 0, 0, 0.2727]]}}, "notes_on_the_results": {"notes": ["Through its 6 I, Pb shares edges with 6 Pb and 3 Hg, and corners with 3 Hg. Through its 6 I, Hg shares edges with 6 Pb and 6 Hg, and corners with 6 Pb.", "The strongest bonds, judged by their lengths, form layers, and the shortest contact between those is I–I at 4.21 Å.", "No moments survive from a start with parallel spins.", "The band gap is direct, at the zone-boundary point k = (0, 0, 1.5). Here k is in the reciprocal axes of the conventional cell."]}, "run_times": {"relaxation_and_ground_state": ["The learned potential PET-MAD, first guess at the structure, which DFT may not use (7 atoms): 9 s on 4 vCPUs (AMD EPYC).", "r²SCAN+rVV10 single point, 2 runs (7 atoms): 5 s (25 k-points) and 25 s (49 k-points, spin-polarised) on 4 vCPUs (Intel Xeon).", "r²SCAN+rVV10 relaxation (7 atoms, 49 k-points, 6 steps): 24 s on 4 vCPUs (Intel Xeon).", "r²SCAN+rVV10 relaxation (7 atoms, 128 k-points, 5 steps): 9 s on 16 vCPUs (Intel Xeon).", "r²SCAN+rVV10 single point with band energies, 2 runs (7 atoms, 49 k-points): 17 s (bands at 19 k-points) and 26 s (bands at 35 k-points) on 4 vCPUs (Intel Xeon).", "r²SCAN+rVV10+SOC single point with band energies, 2 runs (7 atoms, 25 k-points): 7 s (bands at 7 k-points) and 15 s (with a search for the band edges over many further k-points) on 16 vCPUs (Intel Xeon).", "Together these used 15 vCPU-minutes."]}}